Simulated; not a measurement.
{"formula": "CaSiN2", "space_group": "Pbca", "property": "relaxed structure and ground state", "method": {"name": "PBEsol", "program": "VASP 6.6.1", "in_general": "The crystal is relaxed with density functional theory in VASP, a plane-wave PAW code, using PBEsol, a GGA functional, with spin. DFT starts from a learned potential's guess (PET-MAD or PET-OMat) where that lies near the starting structure, and from the starting structure too where the guess goes far. A few collinear magnetic orders are tried wherever a moment survives, and the relaxation keeps the starting symmetry unless such an order lowers it. All this is at 0 K, for perfectly ordered crystals, without zero-point energy, spin–orbit coupling, a Hubbard U or long-range dispersion forces. VASP gives the energies, forces and stresses, and our own optimiser moves the atoms and the cell, with the stress corrected for the finite cutoff."}, "values": {"volume_Å3_per_atom": 11.99, "density_g_per_cm3": 3.33, "formation_energy_eV_per_atom": -1.366, "band_gap_eV": 3.5, "least_direct_gap_eV": 3.5, "magnetic_order": "none"}, "structure": {"cell": {"a": 5.105, "b": 10.159, "c": 14.793}, "sites": [["Ca", "8c", 0.1509, 0.2253, 0.1875], ["Ca", "8c", 0.2407, 0.509, 0.565], ["Si", "8c", 0.1823, 0.2298, 0.4372], ["Si", "8c", 0.2269, 0.5164, 0.8119], ["N", "8c", 0.0977, 0.5243, 0.2146], ["N", "8c", 0.1525, 0.7226, 0.0363], ["N", "8c", 0.1936, 0.5719, 0.4099], ["N", "8c", 0.2223, 0.1815, 0.8369]], "relaxed_in": "PBEsol", "starting_structure": "a measured one from the Crystallography Open Database", "before_relaxation": {"space_group": "Pbca", "cell": {"a": 5.123, "b": 10.207, "c": 14.823}, "sites": [["Ca", "8c", 0.1538, 0.2259, 0.1876], ["Ca", "8c", 0.2414, 0.5097, 0.565], ["Si", "8c", 0.1828, 0.23, 0.4372], ["Si", "8c", 0.2265, 0.5166, 0.8121], ["N", "8c", 0.0949, 0.5226, 0.2155], ["N", "8c", 0.1495, 0.7239, 0.0354], ["N", "8c", 0.1972, 0.5732, 0.409], ["N", "8c", 0.2238, 0.1798, 0.8382]]}}, "measured": ["Measured at 150 K: a = 5.123 Å, b = 10.207 Å and c = 14.823 Å (Gál et al., Inorganic Chemistry, 2004; COD 4311197). The relaxed volume is 1.0% smaller. In the measured cell, the relaxed fractional coordinates put every atom within 0.03 Å of its measured place."], "notes_on_the_results": {"notes": ["Relaxed CaSiN₂: space group Pbca, 64 atoms in the primitive cell, 11.99 Å³ per atom, 3.33 g/cm³", "Neighbours: Ca1 has 8 N (4 at 2.41 to 2.45 and 4 at 2.76 to 3.09 Å), 2 Si at 3.02 and 3.09 Å and 1 Ca at 3.03 Å [2 more N at 3.69 to 3.73 Å]. Ca2 has 6 N (4 at 2.38 to 2.45 and 2 at 2.80 to 3.03 Å), 1 Si at 2.96 Å and 1 Ca at 3.03 Å [2 more N at 3.28 to 3.37 Å]. Si1 and Si2 have 4 N at 1.74 to 1.77 Å [SiN₄ tetrahedron, angles 103 to 121°]. N1 and N3 have 2 Si at 1.75 to 1.77 Å (125 to 128° apart) and 4 Ca (2 at 2.38 to 2.44 and 2 at 2.76 to 3.08 Å). N2 and N4 have 2 Si at 1.74 to 1.76 Å (130 to 134° apart) and 3 Ca (2 at 2.41 to 2.45 and 1 at 2.80 to 3.09 Å). The shortest Si–Si distance is 3.12 Å.", "Formation energy: −1.366 eV per atom, from fcc Ca (space group Fm-3m), Si (space group Fd-3m) and N₂ molecules.", "Magnetism: no moments survive from a start with parallel spins.", "Band gap (PBEsol): 3.50 eV, direct, at Γ."]}, "run_times": {"this_calculation": ["The learned potential PET-MAD, first guess at the structure, which DFT may not use (64 atoms): 13 s on 4 vCPUs (Intel Xeon).", "VASP, PBEsol single point, 2 runs (64 atoms): 3.5 min (6 k-points, spin-polarised, light settings) and 7.0 min (30 k-points) on 32 vCPUs (Intel Xeon).", "The learned potential PET-OMat, finite-difference Hessian to precondition DFT's relaxation (64 atoms): 15 s on 4 vCPUs (AMD EPYC).", "VASP, PBEsol relaxation (64 atoms, 6 k-points, 3 steps): 5.5 min on 32 vCPUs (Intel Xeon).", "VASP, PBEsol single point with band energies (64 atoms, 16 k-points, bands at 40 k-points): 30 min on 32 vCPUs (Intel Xeon).", "Together these used 24 vCPU-hours."]}}